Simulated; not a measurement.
{"formula": "BiGeTe3", "space_group": "P-31m", "property": "self-trapping of a carrier as a small polaron", "of": {"carrier": "hole"}, "method": {"name": "r²SCAN+rVV10 supercell at one k-point, searched from several distortions in PBEsol, with the carrier's self-interaction avoided by taking its energy from an orbital of the distorted, neutral cell and its forces from a run with a twentieth of it", "program": "VASP 6.6.1, with our DFT code for the permittivities", "known_error": "In 34 cases in oxides and halides, of which only three were free holes, it agreed with measurement on whether a carrier traps itself."}, "notes": ["A starting distortion around a single atom was calculated for Te and Bi, and for no other element.", "The values leave out spin–orbit coupling.", "The remaining notes are on the crystal's structure and ground state.", "Without spin–orbit coupling, the gap in r²SCAN+rVV10 of a compound of Pb, Bi or Po can be far wider than the real one, as it is in PbTe and Bi₂Te₃.", "With spin–orbit coupling a gap in r²SCAN+rVV10 is usually too narrow, so it needn't be nearer the real one than the gap without."], "structure": {"cell": {"a": 7.359, "c": 7.258}, "sites": [["Bi", "2c", "1/3", "2/3", 0], ["Ge", "2e", 0, 0, 0.1661], ["Te", "6k", 0.3349, 0, 0.277]], "relaxed_in": "r²SCAN+rVV10", "starting_structure": "a calculated one, made by putting other elements into a structure from the Materials Project or the Crystallography Open Database and relaxing it with the learned potential PET-OMat"}, "values": {"trapping_energy_eV": 0.0}, "ground_state": {"method": "r²SCAN+rVV10", "program": "our DFT code", "energy_above_hull_meV_per_atom": 0, "magnetic_order": "none"}, "notes_on_the_results": {"notes": ["The supercell has 50 atoms, and its images lie 10.3 Å apart. In that cell, at one mean-value k-point, away from Γ, VASP relaxed five starting distortions with PBEsol, in which none bound the hole, and then the likeliest of them with r²SCAN+rVV10. In r²SCAN+rVV10, at that k-point, the undistorted cell's highest filled orbital is 83% on Te and 12% on Bi, counting only what lies within spheres about the atoms.", "No self-trapped hole was found. From the likeliest starting structure it spread too far to count as localised in both functionals, even when the forces that it exerts on the atoms were artificially increased. So the trapping energy is given as 0. A large polaron, wider than the cell, isn't ruled out."]}, "run_times": {"this_property": ["Our DFT code, r²SCAN single point, 2 runs (10 atoms): 6 s (36 k-points) and 9 s (5×5×5 k-mesh) on 4 vCPUs (AMD EPYC).", "Our DFT code, r²SCAN single point with band energies (10 atoms, 81 k-points, bands at 66 k-points): 9 s on 16 vCPUs (AMD EPYC).", "Our DFT code, r²SCAN single point with band energies, 2 runs (10 atoms, 81 k-points): 10 s (bands at 22 k-points) and 10 s (bands at 21 k-points) on 4 vCPUs (AMD EPYC).", "Our DFT code, r²SCAN DFPT permittivity and Born charges with their ground state (10 atoms, 3×3×3 k-mesh): 6.8 min on 4 vCPUs (Intel Xeon 6975P-C).", "Our DFT code, r²SCAN DFPT Γ-point phonons with their ground state (10 atoms, 3×3×3 k-mesh): 20 min on 4 vCPUs (AMD EPYC 9R45)."]}}